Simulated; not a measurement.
{"formula": "MnGaCl5", "space_group": "C2/c", "property": "relaxed structure and formation energy", "method": {"name": "r²SCAN+U+rVV10 (U = 1.7 eV on Mn)", "program": "dft", "known_error": "On oxides and halides with a U in our tests, it missed measured formation enthalpies by 0.03 eV per atom and volumes by 2% on average. Its competing phases and elements may have used any of our builds. Put on one zero, their energies agreed within 0.13 meV per atom in nine of ten, but about one magnetic run in fifty ended in another state."}, "notes": ["A learned potential took the relaxation's first steps, and DFT finished it. No distortion of lower symmetry was looked for, except any that an order of spins or orbitals brings, so the crystal may be unstable against one.", "The hull is built from a list of measured and predicted phases of these elements, in the same method. Most of those were relaxed by a learned potential and then loosely by DFT, which in a few left the potential's cell as it was.", "The energies of the metals with a U, and of O₂, F₂ and Cl₂, each have a shift that is fitted to measured formation enthalpies.", "A label such as Cl1 counts that element's sites, in the structure's order.", "The formation energy is relative to Mn's fitted energy, α-Ga and Cl₂'s fitted energy.", "Our list of phases has no other structure of this formula, so none was compared.", "In our tests on five chlorides and bromides, the gap in r²SCAN with a U was up to 1.5 eV too narrow.", "r²SCAN+U+rVV10 can choose the wrong magnetic order, or give one to a crystal that really has none."], "values": {"formation_energy_eV_per_atom": -1.401, "energy_above_hull_meV_per_atom": 49, "band_gap_eV": 3.62, "gap_is_direct": false, "least_direct_gap_eV": 3.77, "density_g_per_cm3": 2.76, "volume_Å3_per_atom": 25.95, "magnetic_order": "antiferromagnetic", "kind_of_order_is_decided_in_this_method": true, "net_moment_μB_per_formula_unit": 0.0, "dimensions_of_bonding": 3, "is_polar": false, "nearest_neighbours_Å": {"Ga–Cl": 2.18, "Mn–Cl": 2.43}, "neighbours": {"Mn": "6 Cl (2 at 2.43, 2 at 2.59 and 2 at 2.61 Å) [MnCl₆ octahedron, angles 84 to 96°]", "Ga": "4 Cl (2 at 2.18 and 2 at 2.19 Å) [GaCl₄ tetrahedron, angles 102 to 117°]", "Cl1": "2 Mn at 2.43 Å (147° apart)", "Cl2": "1 Ga at 2.18 Å and 1 Mn at 2.61 Å (Ga–Cl–Mn 132°)", "Cl3": "1 Ga at 2.19 Å and 1 Mn at 2.59 Å (Ga–Cl–Mn 130°)"}, "lowest_mixture_of_other_formulas": [{"formula": "MnGa2Cl8", "space_group": "C2/c", "share_of_atoms": 0.786, "formation_energy_eV_per_atom": -1.399, "structure_is_from": "Alexandria"}, {"formula": "MnCl2", "space_group": "R-3m", "share_of_atoms": 0.214, "formation_energy_eV_per_atom": -1.635, "structure_is_from": "the Materials Project"}], "energy_above_that_mixture_meV_per_atom": 49}, "structure": {"cell": {"a": 9.655, "b": 9.168, "c": 9.329, "beta": 118.34}, "sites": [["Mn", "4a", 0, 0, 0], ["Ga", "4e", 0, 0.4043, 0.25], ["Cl", "4e", 0, 0.9258, 0.25], ["Cl", "8f", 0.0264, 0.2791, 0.4605], ["Cl", "8f", 0.2009, 0.446, 0.8408]], "relaxed_in": "r²SCAN+U+rVV10 (U = 1.7 eV on Mn)", "before_relaxation": {"source": "a calculated one from the Alexandria database", "space_group": "C2/c", "cell": {"a": 9.839, "b": 9.864, "c": 9.283, "beta": 118.29}, "sites": [["Mn", "4a", 0, 0, 0], ["Ga", "4e", 0, 0.383, 0.25], ["Cl", "4e", 0, 0.9328, 0.25], ["Cl", "8f", 0.0129, 0.2632, 0.457], ["Cl", "8f", 0.1978, 0.474, 0.8429]]}}, "notes_on_the_results": {"notes": ["Through its 6 Cl, Mn shares corners with 2 Mn (Mn–Cl–Mn 147°) and 4 Ga. Through its 4 Cl, Ga shares corners with 4 Mn.", "Occupations of the d shells' natural orbitals, out of 1 for each spin, with U = 1.7 eV on Mn: Mn, majority 1.00 × 3, 0.99 × 2 and minority 0.11, 0.07, 0.03 × 2, 0.02.", "The band gap is indirect, from the zone-boundary point k = (0.5, 0.5, −0.5) to Γ. The least direct gap lies at Γ. Here k is in the reciprocal axes of the conventional cell."]}, "run_times": {"relaxation_and_ground_state": ["The learned potential PET-OMat, first guess at the structure, which DFT may not use (14 atoms): 10 s on 4 vCPUs (Intel Xeon).", "r²SCAN+U+rVV10 single point, 17 runs (spin-polarised): from 5 s (14 atoms, 72 k-points, light settings) to 27 s (14 atoms, 128 k-points) on 16 vCPUs, summing to 3.5 min.", "r²SCAN+U+rVV10 single point (14 atoms, 32 k-points, spin-polarised, light settings): 13 s on 4 vCPUs (Intel Xeon).", "r²SCAN+U+rVV10 relaxation, 4 runs (spin-polarised): from 6 s (14 atoms, 32 k-points, 2 steps) to 16 s (14 atoms, 32 k-points, 7 steps) on 16 vCPUs, summing to 52 s.", "r²SCAN+U+rVV10 single point with band energies, 2 runs (14 atoms, 128 k-points, spin-polarised): 20 s (bands at 51 k-points) and 33 s (bands at 121 k-points) on 16 vCPUs (Intel Xeon).", "Together these used 85 vCPU-minutes."]}}